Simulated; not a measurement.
{"formula": "NiV2Se6", "space_group": "C2/m", "property": "plasma frequency and Fermi velocity", "method": {"name": "r²SCAN+rVV10", "program": "The DFT code and BoltzTraP2 26.3.1", "known_error": "In our tests on 28 metals, its plasma frequencies missed the measured ones by 13% in the median and were mostly too high, most of all in the magnets Fe and FeSn, at 1.7 and 2.6 times the measured."}, "notes": ["BoltzTraP2 interpolated the bands from 908 irreducible k-points. The sums over the Fermi surface are at 300 K, without spin–orbit coupling. The plasma frequency is Drude's, unscreened. All electrons are taken to have one mean free path λ, which isn't calculated. Correlations that make electrons heavier are left out."], "values": {"plasma_frequency_eV": 1.95, "rms_fermi_velocity_1e5_m_per_s": 3.3, "resistivity_times_mean_free_path_1e-16_ohm_m2": 46.0, "lowest_plasma_frequency_eV": 0.58, "highest_plasma_frequency_eV": 3.05, "resistivity_times_mean_free_path_along_best_axis_1e-16_ohm_m2": 20.5, "resistivity_times_mean_free_path_along_worst_axis_1e-16_ohm_m2": 320}, "structure": {"cell": {"a": 12.425, "b": 3.223, "c": 10.078, "beta": 117.82}, "sites": [["Ni", "2a", 0, 0, 0], ["V", "4i", 0.3261, 0, 0.713], ["Se", "4i", 0.0043, 0, 0.2312], ["Se", "4i", 0.2087, 0, 0.1236], ["Se", "4i", 0.3352, 0, 0.4587]], "relaxed_in": "r²SCAN+rVV10", "starting_structure": "a calculated one from the Alexandria database"}, "ground_state": {"method": "r²SCAN+rVV10", "program": "dft", "energy_above_hull_meV_per_atom": 76, "magnetic_order": "none"}, "notes_on_the_results": {"notes": ["The plasma frequency is 3.05 eV along b, 1.31 at 13° from the normal to the ab plane and 0.58 at 13° from a, with a root mean square of 1.95. On their own k-mesh, these sums have 0.26 states per eV and atom at the Fermi level.", "The resistivity times λ is 20.5 × 10⁻¹⁶ Ω m² along b, 75.1 at 14° from the normal to the ab plane and 320 at 14° from a, with a harmonic mean of 46.0."]}, "run_times": {"this_property": ["r²SCAN+rVV10 single point with band energies, 5 runs (9 atoms, 288 k-points): from 14 s (bands at 125 k-points) to 25 s (bands at 908 k-points) on 16 vCPUs (AMD EPYC), summing to 97 s.", "BoltzTraP2, band interpolation and Boltzmann transport, 3 runs (9 atoms, 3 bands): from 3 s (125 irreducible k-points) to 6 s (908 irreducible k-points) on 4 vCPUs (AMD EPYC), summing to 12 s.", "Together these used 27 vCPU-minutes."]}}